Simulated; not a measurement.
{"formula": "LaMgB3O7", "space_group": "Cmme", "property": "surface energy and band edges", "of": {"face": "(1 1 0)", "termination": "half a plane of BO, with O at 0.18 Å beneath it as cut"}, "method": {"name": "r²SCAN on a slab, with HSE06 for the band edges that are marked so", "program": "dft", "known_error": "In our tests on ten faces, ionisation energies were on average 0.4 eV off in HSE06 and 0.8 in r²SCAN, and up to 1.1 and 1.7 too low (MgO), and seven faces' affinities 0.3 and 0.4 eV off on average, and up to 0.9 and 1.2; the surface energy is untested."}, "notes": ["The band edges are the crystal's own, and leave out the face's states in the gap.", "The cut leaves half of one plane on each side, and a face that ends in a whole plane can have very different values.", "The cut breaks 15.2 La–O (2.50 to 2.66 Å) and 9.1 B–O (1.48 to 1.50 Å) bonds per nm², for the two new faces together.", "The slab is bare and stoichiometric. A learned potential (PET-OMat) chose its cut and starting positions, from which r²SCAN relaxed it, with its middle held. A reconstruction may have been missed.", "The remaining notes are on the crystal's structure and ground state.", "The gap in r²SCAN is typically 20 to 30% too narrow, by our tests."], "caution": "Some of these results are doubtful; see the notes after them.", "values": {"surface_energy_J_per_m2": 1.33, "ionisation_energy_eV": 8.08, "electron_affinity_eV": 3.16, "ionisation_energy_hse06_eV": 8.89, "electron_affinity_hse06_eV": 2.79, "gap_at_face_eV": 3.82, "filled_surface_states_above_valence_top_eV": 0.99, "empty_surface_states_below_conduction_bottom_eV": 0.11, "tensile_surface_stress_averaged_over_directions_N_per_m": 0.3, "outer_atoms_move_out_from_slab_middle_A": {"O": -0.96, "B": -0.09}}, "structure": {"cell": {"a": 8.055, "b": 11.858, "c": 4.594}, "sites": [["La", "4e", 0.25, 0.25, 0], ["Mg", "4c", 0, 0, 0], ["B", "4b", 0.25, 0, 0.5], ["B", "8m", 0, 0.135, 0.4589], ["O", "4g", 0, 0.25, 0.3239], ["O", "8m", 0, 0.1385, 0.7629], ["O", "16o", 0.1476, 0.0755, 0.3158]], "relaxed_in": "r²SCAN", "starting_structure": "a guess, made by putting other elements into another crystal's structure, and relaxing or resizing it with learned potentials", "slab": {"atoms": 144, "thickness_A": 20.0, "surface_cell": {"a": 7.17, "b": 9.19, "gamma": 90.0}}}, "ground_state": {"method": "r²SCAN", "program": "dft", "energy_above_hull_meV_per_atom": 1, "magnetic_order": "none"}, "notes_on_the_results": {"notes": ["Relaxing moves O atoms by up to 1.5 Å, so the values are of a face that has rearranged, and may no longer end as it was cut."]}, "run_times": {"this_property": ["The learned potential PET-OMat, first guess at the structure, which DFT may not use (24 atoms): 8 s on 4 vCPUs (AMD EPYC).", "The learned potential PET-OMat, screening and relaxations of candidate slabs, 3 runs (at most 128 atoms): from 94 s (1 face) to 6.0 min (13 faces) on 16 vCPUs, summing to 10 min.", "r²SCAN relaxation in a fixed cell, 6 runs (cell with vacuum): from 36 s (48 atoms, 8 k-points, 8 steps) to 2.8 min (144 atoms, 6 k-points, 8 steps) on 16 vCPUs (Intel Xeon), summing to 8.8 min.", "r²SCAN single point, 8 runs (cell with vacuum): from 22 s (96 atoms, 4 k-points) to 99 s (144 atoms, 9 k-points) on 16 vCPUs (Intel Xeon), summing to 5.7 min.", "r²SCAN single point, 4 runs: from 9 s (24 atoms, 75 k-points) to 42 s (48 atoms, 6 k-points, cell with vacuum) on 4 vCPUs (Intel Xeon), summing to 83 s.", "r²SCAN single point with band energies, 3 runs (cell with vacuum): from 88 s (72 atoms, 15 k-points, bands at 22 k-points) to 3.1 min (144 atoms, 9 k-points, bands at 14 k-points) on 16 vCPUs (Intel Xeon), summing to 7.2 min.", "r²SCAN single point with band energies, 2 runs (24 atoms, bands at 1 k-point): 8 s (36 k-points) and 8 s (45 k-points) on 4 vCPUs (Intel Xeon).", "HSE06 single point with band energies (24 atoms, 36 k-points, bands at 3 k-points): 26 s on 16 vCPUs (Intel Xeon).", "HSE06 single point, 3 runs (cell with vacuum): from 80 s (48 atoms, 6 k-points) to 3.0 min (96 atoms, 4 k-points) on 16 vCPUs (Intel Xeon), summing to 7.0 min.", "Together these used 11 vCPU-hours.", "These runs were for 3 cuts of its faces together."]}}